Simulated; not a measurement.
{"material": "amorphous Lu₀.₇Zr₀.₃O₁.₆₅ on 4H-SiC", "family": "amorphous insulators on GaN and silicon carbide", "design": {"channel": "4H-SiC", "host": "Lu", "guest": "Zr", "share": 0.3, "nitrogen": 0}, "what": "one cell of amorphous Lu₀.₇Zr₀.₃O₁.₆₅", "formula": "Lu26Zr11O61", "method": "Quenched from the melt with the learned potential PET-MAD, which also gave the vibrations, and relaxed with its cell in r²SCAN (our DFT code). The gap with vibrations is from one snapshot, so its difference from the gap at rest is noisy. A gap is at Γ. It passes over one filled level for every 20 anions, and up to as many empty ones that are spread over fewer than ten atoms. The optical permittivity is from r²SCAN in VASP.", "check_against_measurements": {"summary": "Barriers for holes were compared with 18 photoemission values from three groups, mostly of simple oxides on GaN. A change of insulator within one group's values was 0.63 eV off, against 1.03 eV for predicting no change, but among the metal oxides alone it was hardly better than predicting no change. Barriers for electrons failed the same check (1.6 eV off, no better than no change), and oxynitrides, the interface's own dipole and the other properties are unchecked.", "properties": {"barrier for holes": {"bar": "missed, with an error in a change of 0.63 eV, where 0.5 was allowed and predicting no change gives 1.03", "least_change_taken_as_resolved": "0.65 eV"}}, "failed": {"barrier for electrons": "an error in a change of 1.63 eV, against a bar of 0.50 and 1.60 for predicting no change"}}, "known_limit": "Against 12 measured cases on GaN and SiC, ten of this method's conduction edges were within about 0.8 eV, as often high as low. MgO's was about 3 eV too low, and that of an oxide of Al and Ti 1.5 eV too high. So a change in the barrier for electrons between insulators was no better than predicting none.", "caveats": ["By our own rule, a cell is partly crystallised if its cations' strongest Bragg peak is over half a perfect crystal's. Glassy ones have 0.15 to 0.4 of it, and some lie between.", "The hybrid's gaps of these glasses can miss those of real films by about 2 eV either way. Silica's is 9.9 eV against a measured 8.9 (Afanas'ev and Stesmans, 2000), and MgO's barriers on GaN are 2.3 eV for holes and 0.1 for electrons, against a measured 1.2 and 2.8 (Supardan and colleagues, 2019)."], "quench_ps": 13.8, "partly_crystallised": false, "density_g_cm3": 8.137, "optical_permittivity_zz": 3.936, "gap_ev": {"r2scan": 4.181, "hse06": 5.305, "dielectric_dependent_pbe0": 6.08, "dielectric_dependent_pbe0_with_vibrations": 5.888}, "cations": {"Lu": {"anions_around": 6.5, "median_bond_angstrom": 2.236}, "Zr": {"anions_around": 6.091, "median_bond_angstrom": 2.117}}, "largest_force_left_ev_angstrom": 0.051, "structure_from_learned_potential": {"lattice_angstrom": [[11.048, 0.0, 0.0], [0.0, 11.048, 0.0], [0.0, 0.0, 11.048]], "sites_fractional": [["O", 0.9076, 0.6003, 0.3059], ["Zr", 0.0797, 0.154, 0.6226], ["O", 0.6545, 0.2604, 0.5883], ["O", 0.2089, 0.0352, 0.235], ["Lu", 0.6413, 0.463, 0.1843], ["Zr", 0.9428, 0.6949, 0.4523], ["O", 0.6107, 0.5239, 0.6111], ["Lu", 0.7054, 0.4128, 0.4743], ["O", 0.3581, 0.8991, 0.9129], ["O", 0.9842, 0.502, 0.9594], ["Lu", 0.5708, 0.2288, 0.9792], ["O", 0.3306, 0.7814, 0.1586], ["O", 0.5647, 0.8264, 0.9688], ["O", 0.5094, 0.3113, 0.1876], ["O", 0.9048, 0.2579, 0.0278], ["Lu", 0.2946, 0.5053, 0.8035], ["Lu", 0.7644, 0.1528, 0.7195], ["Lu", 0.5567, 0.1367, 0.2775], ["O", 0.78, 0.555, 0.0891], ["Lu", 0.3396, 0.9754, 0.5494], ["O", 0.61, 0.5267, 0.359], ["O", 0.2002, 0.3082, 0.6644], ["Zr", 0.8492, 0.9837, 0.4256], ["Lu", 0.0067, 0.4214, 0.632], ["O", 0.3378, 0.5547, 0.345], ["O", 0.0952, 0.5342, 0.4907], ["O", 0.792, 0.3434, 0.287], ["O", 0.0308, 0.2761, 0.217], ["O", 0.2154, 0.8565, 0.6494], ["Zr", 0.5181, 0.9235, 0.8202], ["Zr", 0.5979, 0.455, 0.778], ["O", 0.4624, 0.1062, 0.4555], ["Lu", 0.1919, 0.6755, 0.2643], ["O", 0.7662, 0.5503, 0.8231], ["O", 0.859, 0.0275, 0.8382], ["O", 0.3946, 0.0913, 0.6958], ["O", 0.0628, 0.7514, 0.1421], ["O", 0.973, 0.0796, 0.3216], ["O", 0.5306, 0.7731, 0.4256], ["Zr", 0.1647, 0.6807, 0.6169], ["Lu", 0.3518, 0.4313, 0.1954], ["Lu", 0.3311, 0.9925, 0.0886], ["Lu", 0.249, 0.4116, 0.4793], ["O", 0.2469, 0.6986, 0.8415], ["O", 0.1477, 0.2557, 0.9396], ["O", 0.6821, 0.8277, 0.7456], ["Zr", 0.6301, 0.8445, 0.5695], ["O", 0.3152, 0.5718, 0.6096], ["Lu", 0.5325, 0.7935, 0.2269], ["Lu", 0.4756, 0.5861, 0.4801], ["O", 0.5228, 0.6183, 0.1199], ["O", 0.0198, 0.8277, 0.8306], ["O", 0.8707, 0.4855, 0.5135], ["O", 0.1229, 0.7508, 0.4373], ["O", 0.9078, 0.0231, 0.0913], ["O", 0.3953, 0.148, 0.9859], ["O", 0.1377, 0.4941, 0.2221], ["Lu", 0.814, 0.4086, 0.9542], ["Lu", 0.0504, 0.9352, 0.1831], ["O", 0.4861, 0.9815, 0.2039], ["O", 0.1917, 0.0878, 0.4929], ["O", 0.8279, 0.7659, 0.959], ["Lu", 0.2926, 0.2015, 0.8312], ["O", 0.1049, 0.5423, 0.7434], ["O", 0.6203, 0.0639, 0.8612], ["Zr", 0.1452, 0.1736, 0.3307], ["O", 0.6873, 0.1406, 0.105], ["Lu", 0.3802, 0.6916, 0.9926], ["Zr", 0.1874, 0.881, 0.8356], ["O", 0.4381, 0.3741, 0.501], ["O", 0.7024, 0.0079, 0.5713], ["O", 0.9714, 0.7041, 0.6413], ["O", 0.7113, 0.8247, 0.1665], ["O", 0.2718, 0.3, 0.3146], ["Zr", 0.8549, 0.1821, 0.1967], ["O", 0.738, 0.091, 0.3322], ["Lu", 0.0106, 0.1128, 0.9356], ["O", 0.1433, 0.0688, 0.7726], ["Lu", 0.8775, 0.8807, 0.7112], ["O", 0.4399, 0.3399, 0.7725], ["O", 0.4678, 0.8662, 0.6509], ["O", 0.7019, 0.298, 0.8263], ["O", 0.6161, 0.4218, 0.9867], ["O", 0.143, 0.9776, 0.0022], ["Lu", 0.8714, 0.7141, 0.1551], ["Lu", 0.9514, 0.6462, 0.8458], ["Zr", 0.4791, 0.2286, 0.5907], ["Lu", 0.9803, 0.427, 0.3379], ["O", 0.4899, 0.5884, 0.8499], ["Lu", 0.6623, 0.6566, 0.9639], ["O", 0.2883, 0.4923, 0.0114], ["O", 0.805, 0.8085, 0.515], ["O", 0.9445, 0.023, 0.5827], ["O", 0.9387, 0.2506, 0.7037], ["Lu", 0.0974, 0.3944, 0.0567], ["O", 0.9211, 0.8453, 0.324], ["Lu", 0.7426, 0.9495, 0.0092], ["O", 0.0614, 0.2936, 0.4726]]}, "structure_after_r2scan": {"lattice_angstrom": [[11.456, 0.24, 0.292], [0.24, 10.891, 0.173], [0.292, 0.173, 10.694]], "sites_fractional": [["O", 0.8876, 0.5771, 0.3109], ["Zr", 0.0638, 0.1505, 0.6329], ["O", 0.6597, 0.2983, 0.5989], ["O", 0.1992, 0.0144, 0.2454], ["Lu", 0.6068, 0.48, 0.1599], ["Zr", 0.9322, 0.6839, 0.4525], ["O", 0.5956, 0.5669, 0.596], ["Lu", 0.7342, 0.4351, 0.472], ["O", 0.3667, 0.9151, 0.8947], ["O", 0.9842, 0.4811, 0.8969], ["Lu", 0.5645, 0.2345, 0.9827], ["O", 0.3333, 0.7905, 0.1516], ["O", 0.564, 0.8534, 0.9691], ["O", 0.5044, 0.3074, 0.183], ["O", 0.9053, 0.2613, 0.0343], ["Lu", 0.2967, 0.5226, 0.7895], ["Lu", 0.7758, 0.1562, 0.7248], ["Lu", 0.5618, 0.1374, 0.2791], ["O", 0.7705, 0.5464, 0.0774], ["Lu", 0.3627, 0.988, 0.553], ["O", 0.6185, 0.5117, 0.348], ["O", 0.1931, 0.3441, 0.6878], ["Zr", 0.8306, 0.9765, 0.4538], ["Lu", 0.0124, 0.4486, 0.6819], ["O", 0.3478, 0.5331, 0.2845], ["O", 0.0917, 0.5337, 0.4821], ["O", 0.8236, 0.3247, 0.3298], ["O", 0.032, 0.2611, 0.2233], ["O", 0.2424, 0.8485, 0.6417], ["Zr", 0.5327, 0.9472, 0.8049], ["Zr", 0.5905, 0.4601, 0.7756], ["O", 0.4812, 0.1148, 0.4631], ["Lu", 0.2018, 0.6579, 0.2273], ["O", 0.7359, 0.5492, 0.8079], ["O", 0.8547, 0.0238, 0.8549], ["O", 0.4095, 0.0991, 0.7079], ["O", 0.0442, 0.7263, 0.1185], ["O", 0.9692, 0.0644, 0.3431], ["O", 0.5201, 0.7561, 0.4209], ["Zr", 0.1656, 0.7035, 0.5724], ["Lu", 0.3256, 0.3796, 0.1645], ["Lu", 0.322, 0.9992, 0.0896], ["Lu", 0.239, 0.3961, 0.4926], ["O", 0.2342, 0.7029, 0.904], ["O", 0.1476, 0.2062, 0.9826], ["O", 0.676, 0.8075, 0.7605], ["Zr", 0.6174, 0.7511, 0.5869], ["O", 0.307, 0.5777, 0.5747], ["Lu", 0.5288, 0.8058, 0.2218], ["Lu", 0.4597, 0.5645, 0.4411], ["O", 0.5357, 0.648, 0.0988], ["O", 0.0372, 0.8455, 0.8208], ["O", 0.8762, 0.5136, 0.5532], ["O", 0.1236, 0.7504, 0.3843], ["O", 0.9105, 0.0137, 0.1078], ["O", 0.3914, 0.1659, 0.9986], ["O", 0.1325, 0.4791, 0.192], ["Lu", 0.8124, 0.4103, 0.9356], ["Lu", 0.0468, 0.9118, 0.2043], ["O", 0.4766, 0.995, 0.2055], ["O", 0.2005, 0.0884, 0.5113], ["O", 0.8513, 0.7609, 0.9433], ["Lu", 0.2861, 0.2268, 0.8454], ["O", 0.1224, 0.5966, 0.7334], ["O", 0.6285, 0.0786, 0.8636], ["Zr", 0.137, 0.1528, 0.3433], ["O", 0.6934, 0.1508, 0.1098], ["Lu", 0.4065, 0.7268, 0.9738], ["Zr", 0.1997, 0.8912, 0.832], ["O", 0.4258, 0.3695, 0.4987], ["O", 0.7194, 0.0138, 0.6064], ["O", 0.9895, 0.7544, 0.6079], ["O", 0.7065, 0.8263, 0.1586], ["O", 0.2575, 0.2812, 0.3203], ["Zr", 0.8623, 0.1792, 0.2157], ["O", 0.7368, 0.0796, 0.3391], ["Lu", 0.0088, 0.0926, 0.945], ["O", 0.1529, 0.0768, 0.7783], ["Lu", 0.8678, 0.8629, 0.7388], ["O", 0.4424, 0.345, 0.7628], ["O", 0.4867, 0.8671, 0.6449], ["O", 0.6993, 0.3018, 0.8341], ["O", 0.5803, 0.4305, 0.972], ["O", 0.1449, 0.9536, 0.0118], ["Lu", 0.8545, 0.7048, 0.1621], ["Lu", 0.0401, 0.6738, 0.9183], ["Zr", 0.4971, 0.2385, 0.5992], ["Lu", 0.9965, 0.4179, 0.3424], ["O", 0.4671, 0.5998, 0.8274], ["Lu", 0.683, 0.6878, 0.9403], ["O", 0.2611, 0.4158, 0.9623], ["O", 0.779, 0.7891, 0.5194], ["O", 0.9403, 0.0331, 0.601], ["O", 0.9452, 0.2601, 0.7369], ["Lu", 0.0751, 0.3689, 0.0408], ["O", 0.9022, 0.8304, 0.3248], ["Lu", 0.74, 0.9765, 0.0214], ["O", 0.061, 0.2862, 0.4885]]}, "run_times": ["r²SCAN and HSE06 on the channel's crystal in our DFT code (8 atoms): 8 s on 16 vCPUs (Intel Xeon).", "melt, quench and vibrations of the glass with PET-MAD, 6 runs (98 atoms): 1,719 to 1,880 s each on 4 vCPUs (AMD EPYC).", "r²SCAN relaxation of the glass in our DFT code, 6 runs (98 atoms): 248 to 1,108 s each on 16 vCPUs (AMD EPYC, Intel Xeon).", "levels of the glass in our DFT code, once with HSE06 and twice with dielectric-dependent PBE0, 6 runs (98 atoms): 368 to 1,515 s each on 16 vCPUs (AMD EPYC, Intel Xeon).", "melt and quench of the insulator on the channel with PET-MAD, 10 runs (270 atoms): 746 to 1,588 s each on 16 vCPUs (AMD EPYC, Intel Xeon).", "r²SCAN relaxation of the stack in our DFT code, 10 runs (366 atoms): 353 to 1,297 s each on 16 vCPUs (Intel Xeon)."]}